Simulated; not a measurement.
{"formula": "Zr2Fe2GeSiC", "space_group": "Cm", "property": "electric field gradients and quadrupole couplings", "method": {"name": "r²SCAN", "program": "dft", "known_error": "In our tests on 74 crystals, none a known magnet or with a U, 83 quadrupole couplings lay typically 10% from the measured ones, but small ones can be far off, and in four salts with nearly degenerate d orbitals Fe's Mössbauer splittings were mostly 1.6 to 3 times too large."}, "notes": ["The gradients are for atoms at rest. Vzz is the tensor's principal value of largest size. A coupling is the size of eQVzz/h, for the isotope's tabulated quadrupole moment Q (Stone, IAEA, INDC(NDS)-0833, 2021). A site's number counts its element's sites in the structure's order.", "The gradients are those of the magnetic state, whose order, uneven filling of the orbitals or slight distortion can give a site a gradient or an asymmetry that the structure's symmetry forbids. Where it makes a site's atoms differ, the largest is given. An NQR line leaves out the hyperfine field of that order, which would split it.", "The remaining notes are on the crystal's structure and ground state.", "r²SCAN puts the magnetic metals Cr, Fe and Co too low in energy beside many of their compounds, so one that has been made can seem unstable, most of all where that element is among its competing phases.", "r²SCAN can give a metal moments that are too large, or that the real one lacks, and can choose the wrong order."], "caution": "Some of these results are doubtful; see the notes after them.", "values": {"sites": {"Zr1": {"Vzz_1e21_V_per_m2": -2.45, "asymmetry": 0.82, "isotope": "91Zr", "quadrupole_coupling_size_MHz": 10.4, "highest_NQR_line_MHz": 2.84}, "Zr2": {"Vzz_1e21_V_per_m2": 3.83, "asymmetry": 0.5, "isotope": "91Zr", "quadrupole_coupling_size_MHz": 16.3, "highest_NQR_line_MHz": 4.69}, "Fe1": {"Vzz_1e21_V_per_m2": -4.32, "asymmetry": 0.68}, "Fe2": {"Vzz_1e21_V_per_m2": -5.13, "asymmetry": 0.26}, "Ge": {"Vzz_1e21_V_per_m2": 5.65, "asymmetry": 0.31, "Vzz_axis": "at 56° to its shortest bond (to Fe)", "isotope": "73Ge", "quadrupole_coupling_size_MHz": 26.8, "highest_NQR_line_MHz": 4.43}, "Si": {"Vzz_1e21_V_per_m2": 2.85, "asymmetry": 0.16}, "C": {"Vzz_1e21_V_per_m2": -1.53, "asymmetry": 0.45}}}, "structure": {"cell": {"a": 10.226, "b": 3.608, "c": 6.588, "beta": 124.24}, "sites": [["Zr", "2a", 0, 0, 0], ["Zr", "2a", 0.1288, 0, 0.5736], ["Fe", "2a", 0.3554, 0, 0.1907], ["Fe", "2a", 0.7672, 0, 0.3627], ["Ge", "2a", 0.4239, 0, 0.6225], ["Si", "2a", 0.7074, 0, 0.9509], ["C", "2a", 0.5632, 0, 0.2849]], "relaxed_in": "r²SCAN", "starting_structure": "a calculated one from the Open Quantum Materials Database"}, "ground_state": {"method": "r²SCAN", "program": "dft", "energy_above_hull_meV_per_atom": 65, "magnetic_order": "antiferromagnetic"}, "notes_on_the_results": {"notes": ["By Löwdin's projections, Ge's p orbital along the axis of Vzz holds 0.99 electrons, and the two across it 1.13 each on average. These counts move charge from anions to cations, so they compare only between sites with like neighbours, and to about 0.03 electron. In our tests an imbalance of under 0.2 electron followed the gradient poorly.", "At Zr1, Zr2, Fe1, Fe2, Si and C, a coarser mesh of k-points may change the gradient by up to a quarter, or by 0.04 × 10²¹ V/m² where it is small.", "Where the asymmetry is near 1, Vzz's sign and axis say little."]}, "run_times": {"this_property": ["r²SCAN single point with electric field gradients, 2 runs (14 atoms, spin-polarised): 53 s (420 k-points) and 3.3 min (960 k-points) on 16 vCPUs (AMD EPYC).", "r²SCAN single point (14 atoms, 420 k-points, spin-polarised): 1.8 min on 16 vCPUs (AMD EPYC).", "Together these used 96 vCPU-minutes."]}}